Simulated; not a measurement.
{"formula": "Lu2TiO5", "space_group": "Pnma", "property": "pair of antisites", "of": {"defect": "Lu and Ti on each other's sites", "charge": 0}, "method": {"name": "r²SCAN supercell, relaxed in a fixed cell", "program": "dft", "known_error": "It wasn't checked against measurement; in our tests larger cells changed it by up to 0.52 eV, and may change it by more where the two atoms aren't neighbours or leave their sites."}, "notes": ["Two nearby atoms of unlike elements, from among Lu and Ti, were exchanged in a supercell of 96 atoms that repeats every 10.2 Å, and all atoms were relaxed in the fixed cell.", "Only the neutral defect was calculated, though in a crystal with a gap a charged one may cost less.", "An element's sites are numbered in the order in which the structure lists them.", "The remaining notes are on the crystal's structure and ground state.", "In a wide-gap oxide of Ti, V, Nb, Ta, Mo or W, the gap in r²SCAN is typically 0 to 15% below the measured edge of absorption, by our tests."], "caution": "The crystal's structure or ground state is in some doubt; see the notes after the results.", "values": {"energy_to_exchange_two_nearby_atoms_eV": 2.57}, "structure": {"cell": {"a": 10.167, "b": 3.612, "c": 11.136}, "sites": [["Lu", "4c", 0.1203, 0.25, 0.2249], ["Lu", "4c", 0.1354, 0.25, 0.556], ["Ti", "4c", 0.1692, 0.25, 0.883], ["O", "4c", 0.2246, 0.25, 0.0458], ["O", "4c", 0.2504, 0.25, 0.7295], ["O", "4c", 0.2635, 0.25, 0.3856], ["O", "4c", 0.4947, 0.25, 0.106], ["O", "4c", 0.4991, 0.25, 0.6523]], "relaxed_in": "r²SCAN", "starting_structure": "a calculated one from the Materials Project"}, "ground_state": {"method": "r²SCAN", "program": "dft", "energy_above_hull_meV_per_atom": 0, "magnetic_order": "none"}, "notes_on_the_results": {"notes": ["The cheapest pair is Lu1–Ti (3.66 Å), whose exchange takes 2.57 eV.", "The mean distance to the atoms that were nearest to each site goes from 2.28 to 2.14 Å with Ti on Lu1's site (7 O, which end at 1.89 to 2.81 Å) and from 1.89 to 2.10 Å with Lu on Ti's site (5 O). Those atoms are each site's nearest before the swap, and needn't be so afterwards. The distances that shorten by 0.4 Å or more, to under 3.6 Å, are 1 O–Ti from 2.32 to 1.89 Å, 1 O–O from 3.24 to 2.71 Å and 1 O–O from 3.65 to 3.13 Å.", "The crystal's gap in r²SCAN is 3.66 eV, and the swap leaves 2.0 empty states in it, about 3.3 eV above the valence band. Further empty levels lie down to about 0.2 eV under the conduction band.", "A learned potential (PET-OMat) gave DFT its first guesses, and found no other low minimum by pushing the atoms around this pair, leaving aside any in which it goes back. Also relaxed: Lu2–Ti (3.30 Å), 0.28 eV higher; Lu1–Ti (3.31 Å), 0.31 eV higher; Lu2–Ti (3.66 Å), 0.33 eV higher.", "The remaining notes are on the crystal's structure and ground state.", "Only estimates put some other structures of this formula higher, so one may still be lower. They rest partly on a stored DFT result in the DFT code's r²SCAN+rVV10, shifted by a fit to the scale of the DFT code's r²SCAN, and partly on a structure that a learned potential relaxed, and DFT didn't."]}, "run_times": {"this_property": ["The learned potential PET-OMat, relaxations of a supercell with an antisite pair (96 atoms, 4 defect positions): 1.9 min on 16 vCPUs (AMD EPYC).", "r²SCAN relaxation in a fixed cell, 5 runs (96 atoms, 4 k-points): from 33 s (5 steps) to 55 s (6 steps) on 16 vCPUs (AMD EPYC), summing to 3.4 min.", "r²SCAN single point, 10 runs: from 15 s (32 atoms, 81 k-points) to 2.1 min (96 atoms, 3×3×3 k-mesh) on 16 vCPUs (AMD EPYC), summing to 9.2 min.", "r²SCAN single point (32 atoms, 12 k-points): 17 s on 4 vCPUs (AMD EPYC).", "Together these used 3.9 vCPU-hours.", "Its runs, timed or not, include those on the perfect crystal."]}}